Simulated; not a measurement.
{"series": "Core levels after adsorption of MoF6 on hydroxylated crystalline oxides", "what_changes": "the oxide", "about": "These values are gathered from the members' own records, and the series may have further members that aren't given here. A pair of members is compared in the methods that have both. The methods disagree on it if two put it in opposite orders, each by more than any stated margin, and it's otherwise too close to tell if one is within that margin. Signs are counted likewise. A percentage is null where the mean size is within the margin. Agreement between methods doesn't show that they're right.", "quantities": [{"quantity": "F 1s binding energy from the clean face's vacuum level, in eV", "methods_and_checks": ["Plane-wave PAW DFT in VASP 6.6.1, as the difference of total energies with and without a core hole, corrected on a surface for the hole's periodic images. Each functional takes the same structure, which r²SCAN+rVV10 in our DFT code relaxed, mostly from a learned potential's proposal. Each element's binding energies are tied to one measured line, so the functionals' agreement on their size shows little, and it's their changes between members that test them. The runs have a frozen core, and on our test molecules r²SCAN's 2p shifts of Al, Si, P and S were on average 6 to 7% larger than all-electron PySCF's, by up to 0.6 eV, and some metals' were off by as large a share or more. A small shift whose initial- and final-state parts nearly cancel can be off by a larger one. A member with unlike atoms of an element gives the sort that its note names. Unless the quantity names an element, that atom can be of another element from one member to the next, as the one that binds comes first. Outside metals each face has its own zero, its vacuum level, so a change of binding energy between faces includes that of their potentials, and spectra wouldn't show it as it stands. Members can differ in their site and coverage, and their own records have the known errors."], "members": [{"member": "hydroxylated α-Al₂O₃(0001), with 15.3 bridging OH per nm²", "note": "1s of F in MoF6, bonded to Mo; the mean of 5 at 688.84 and 1 at 689.37 in r²SCAN; its own record has a doubt; its sort is unchecked against measurements. At least one line's energy was slow to settle, probably as electrons drifted into a level that the hole pulls down, so every functional's value may include some or all of that transfer. At least one line's values, but for PBEsol's, are from a second start, which stops sooner, with less transfer of electrons, and where a transfer is real the first may be the better.", "r²SCAN": 688.92, "HSE06": 689.03, "PBEsol": 688.87}, {"member": "hydroxylated anatase TiO₂(001), with 4.7 terminal OH per nm²", "note": "1s of F in MoF6, bonded to Mo, and to Ti of the surface; the mean of 1 at 690.59 and 1 at 690.92 in r²SCAN; its sort is unchecked against measurements", "r²SCAN": 690.75, "HSE06": 690.87, "PBEsol": 690.65}, {"member": "hydroxylated wurtzite ZnO(0001), with 5.6 bridging OH per nm²", "note": "1s of F in MoF6, bonded to Mo, and to Zn of the surface; its own record has a doubt; its sort is unchecked against measurements", "r²SCAN": 687.22, "HSE06": 687.12, "PBEsol": 687.2}, {"member": "hydroxylated β-Ga₂O₃(010), with 5.8 terminal OH and 5.8 bridging OH per nm²", "note": "1s of F in MoF6, bonded to Mo, and to Ga of the surface; its sort is unchecked against measurements", "r²SCAN": 690.53, "HSE06": 690.63, "PBEsol": 690.4}, {"member": "hydroxylated hexagonal La₂O₃(0001), with 10.0 OH per nm²", "note": "1s of F in MoF6, bonded to Mo, and to 2 La of the surface; its own record has a doubt; its sort is unchecked against measurements. Its energy was slow to settle, as La₂O₃'s is without a hole too.", "r²SCAN": 688.19, "HSE06": 688.17, "PBEsol": 688.12}, {"member": "hydroxylated monoclinic HfO₂(-111), with 2.3 terminal OH and 2.3 bridging OH per nm²", "note": "1s of F in MoF6, bonded to Mo, and to Hf of the surface; its own record has a doubt; its sort is unchecked against measurements", "r²SCAN": 690.0, "HSE06": 690.01, "PBEsol": 689.99}], "agreement": {"margin": 0.1, "all methods": {"on_each_member's_sign": {"agree": 6, "disagree": 0}, "on_each_pair's_order": {"agree": 15, "disagree": 0}}, "HSE06 against r²SCAN": {"on_each_member's_sign": {"agree": 6, "disagree": 0}, "on_each_pair's_order": {"agree": 15, "disagree": 0}, "mean_difference": 0.0367, "mean_absolute_difference_as_percent_of_the_mean_size": 0.0, "mean_absolute_difference_in_changes_between_members_as_percent_of_their_mean_size": 6.1}, "PBEsol against r²SCAN": {"on_each_member's_sign": {"agree": 6, "disagree": 0}, "on_each_pair's_order": {"agree": 15, "disagree": 0}, "mean_difference": -0.0633, "mean_absolute_difference_as_percent_of_the_mean_size": 0.0, "mean_absolute_difference_in_changes_between_members_as_percent_of_their_mean_size": 3.3}}}, {"quantity": "shift from free MoF6's F bonded to Mo, in eV", "methods_and_checks": ["Plane-wave PAW DFT in VASP 6.6.1, as the difference of total energies with and without a core hole, corrected on a surface for the hole's periodic images. Each functional takes the same structure, which r²SCAN+rVV10 in our DFT code relaxed, mostly from a learned potential's proposal. Each element's binding energies are tied to one measured line, so the functionals' agreement on their size shows little, and it's their changes between members that test them. The runs have a frozen core, and on our test molecules r²SCAN's 2p shifts of Al, Si, P and S were on average 6 to 7% larger than all-electron PySCF's, by up to 0.6 eV, and some metals' were off by as large a share or more. A small shift whose initial- and final-state parts nearly cancel can be off by a larger one. A member with unlike atoms of an element gives the sort that its note names. Unless the quantity names an element, that atom can be of another element from one member to the next, as the one that binds comes first. Outside metals each face has its own zero, its vacuum level, so a change of binding energy between faces includes that of their potentials, and spectra wouldn't show it as it stands. Members can differ in their site and coverage, and their own records have the known errors."], "members": [{"member": "hydroxylated α-Al₂O₃(0001), with 15.3 bridging OH per nm²", "note": "1s of F in MoF6, bonded to Mo; the mean of 5 at -4.31 and 1 at -3.78 in r²SCAN; counted from free MoF6's F bonded to Mo; its own record has a doubt; its sort is unchecked against measurements. At least one line's energy was slow to settle, probably as electrons drifted into a level that the hole pulls down, so every functional's value may include some or all of that transfer. At least one line's values, but for PBEsol's, are from a second start, which stops sooner, with less transfer of electrons, and where a transfer is real the first may be the better.", "r²SCAN": -4.22, "HSE06": -4.18, "PBEsol": -4.23}, {"member": "hydroxylated anatase TiO₂(001), with 4.7 terminal OH per nm²", "note": "1s of F in MoF6, bonded to Mo, and to Ti of the surface; the mean of 1 at -2.56 and 1 at -2.23 in r²SCAN; counted from free MoF6's F bonded to Mo; its sort is unchecked against measurements", "r²SCAN": -2.39, "HSE06": -2.34, "PBEsol": -2.45}, {"member": "hydroxylated wurtzite ZnO(0001), with 5.6 bridging OH per nm²", "note": "1s of F in MoF6, bonded to Mo, and to Zn of the surface; counted from free MoF6's F bonded to Mo; its own record has a doubt; its sort is unchecked against measurements", "r²SCAN": -5.92, "HSE06": -6.08, "PBEsol": -5.89}, {"member": "hydroxylated β-Ga₂O₃(010), with 5.8 terminal OH and 5.8 bridging OH per nm²", "note": "1s of F in MoF6, bonded to Mo, and to Ga of the surface; counted from free MoF6's F bonded to Mo; its sort is unchecked against measurements", "r²SCAN": -2.61, "HSE06": -2.58, "PBEsol": -2.7}, {"member": "hydroxylated hexagonal La₂O₃(0001), with 10.0 OH per nm²", "note": "1s of F in MoF6, bonded to Mo, and to 2 La of the surface; counted from free MoF6's F bonded to Mo; its own record has a doubt; its sort is unchecked against measurements. Its energy was slow to settle, as La₂O₃'s is without a hole too.", "r²SCAN": -4.95, "HSE06": -5.04, "PBEsol": -4.98}, {"member": "hydroxylated monoclinic HfO₂(-111), with 2.3 terminal OH and 2.3 bridging OH per nm²", "note": "1s of F in MoF6, bonded to Mo, and to Hf of the surface; counted from free MoF6's F bonded to Mo; its own record has a doubt; its sort is unchecked against measurements", "r²SCAN": -3.15, "HSE06": -3.2, "PBEsol": -3.11}], "agreement": {"margin": 0.1, "all methods": {"on_each_member's_sign": {"agree": 6, "disagree": 0}, "on_each_pair's_order": {"agree": 15, "disagree": 0}}, "HSE06 against r²SCAN": {"on_each_member's_sign": {"agree": 6, "disagree": 0}, "on_each_pair's_order": {"agree": 15, "disagree": 0}, "mean_difference": -0.03, "mean_absolute_difference_as_percent_of_the_mean_size": 1.8, "mean_absolute_difference_in_changes_between_members_as_percent_of_their_mean_size": 5.9}, "PBEsol against r²SCAN": {"on_each_member's_sign": {"agree": 6, "disagree": 0}, "on_each_pair's_order": {"agree": 15, "disagree": 0}, "mean_difference": -0.02, "mean_absolute_difference_as_percent_of_the_mean_size": 1.1, "mean_absolute_difference_in_changes_between_members_as_percent_of_their_mean_size": 3.7}}}, {"quantity": "shift from the substrate's own line, of a surface atom that the species has changed, in eV", "methods_and_checks": ["Plane-wave PAW DFT in VASP 6.6.1, as the difference of total energies with and without a core hole, corrected on a surface for the hole's periodic images. Each functional takes the same structure, which r²SCAN+rVV10 in our DFT code relaxed, mostly from a learned potential's proposal. Each element's binding energies are tied to one measured line, so the functionals' agreement on their size shows little, and it's their changes between members that test them. The runs have a frozen core, and on our test molecules r²SCAN's 2p shifts of Al, Si, P and S were on average 6 to 7% larger than all-electron PySCF's, by up to 0.6 eV, and some metals' were off by as large a share or more. A small shift whose initial- and final-state parts nearly cancel can be off by a larger one. A member with unlike atoms of an element gives the sort that its note names. Unless the quantity names an element, that atom can be of another element from one member to the next, as the one that binds comes first. Outside metals each face has its own zero, its vacuum level, so a change of binding energy between faces includes that of their potentials, and spectra wouldn't show it as it stands. Members can differ in their site and coverage, and their own records have the known errors."], "members": [{"member": "hydroxylated α-Al₂O₃(0001), with 15.3 bridging OH per nm²", "note": "1s of surface O bonded to H and Al, and to Mo of the species; its own record has a doubt; its sort is unchecked against measurements. Its energy was slow to settle, probably as electrons drifted into a level that the hole pulls down, so every functional's value may include some or all of that transfer. Its values, but for PBEsol's, are from a second start, which stops sooner, with less transfer of electrons, and where a transfer is real the first may be the better.", "HSE06": 2.24, "PBEsol": 1.95}, {"member": "hydroxylated anatase TiO₂(001), with 4.7 terminal OH per nm²", "note": "2p3/2 of surface Ti bonded to 5 O, and to F of the species; the mean of 1 at 0.04 and 1 at 0.31 in r²SCAN; its sort is unchecked against measurements", "r²SCAN": 0.17, "HSE06": 0.17, "PBEsol": 0.16}, {"member": "hydroxylated wurtzite ZnO(0001), with 5.6 bridging OH per nm²", "note": "2p3/2 of surface Zn bonded to 3 O, and to F of the species; its own record has a doubt; its sort is unchecked against measurements. Its polar slab has a field that, by a PBEsol test of one ending, lowers the top's lines against the substrate's own by roughly 0.2 eV, which can be most of a shift.", "r²SCAN": -0.06, "HSE06": -0.02, "PBEsol": -0.14}, {"member": "hydroxylated β-Ga₂O₃(010), with 5.8 terminal OH and 5.8 bridging OH per nm²", "note": "2p3/2 of surface Ga bonded to 4 O, and to F of the species; its sort is unchecked against measurements", "r²SCAN": 0.48, "HSE06": 0.5, "PBEsol": 0.43}, {"member": "hydroxylated hexagonal La₂O₃(0001), with 10.0 OH per nm²", "note": "1s of surface O bonded to 3 La, and to Mo of the species; its own record has a doubt; its sort is unchecked against measurements. Its energy was slow to settle, as La₂O₃'s is without a hole too. Its values, but for PBEsol's, are from a second start, which stops sooner, with less transfer of electrons, and where a transfer is real the first may be the better.", "r²SCAN": 3.17, "PBEsol": 2.9}, {"member": "hydroxylated monoclinic HfO₂(-111), with 2.3 terminal OH and 2.3 bridging OH per nm²", "note": "4f7/2 of surface Hf bonded to 6 O, and to F of the species; its own record has a doubt; its sort is unchecked against measurements", "r²SCAN": 0.27, "HSE06": 0.3, "PBEsol": 0.25}]}, {"quantity": "Mo 3d5/2 binding energy from the clean face's vacuum level, in eV", "methods_and_checks": ["Plane-wave PAW DFT in VASP 6.6.1, as the difference of total energies with and without a core hole, corrected on a surface for the hole's periodic images. Each functional takes the same structure, which r²SCAN+rVV10 in our DFT code relaxed, mostly from a learned potential's proposal. Each element's binding energies are tied to one measured line, so the functionals' agreement on their size shows little, and it's their changes between members that test them. The runs have a frozen core, and on our test molecules r²SCAN's 2p shifts of Al, Si, P and S were on average 6 to 7% larger than all-electron PySCF's, by up to 0.6 eV, and some metals' were off by as large a share or more. A small shift whose initial- and final-state parts nearly cancel can be off by a larger one. A member with unlike atoms of an element gives the sort that its note names. Unless the quantity names an element, that atom can be of another element from one member to the next, as the one that binds comes first. Outside metals each face has its own zero, its vacuum level, so a change of binding energy between faces includes that of their potentials, and spectra wouldn't show it as it stands. Members can differ in their site and coverage, and their own records have the known errors."], "members": [{"member": "hydroxylated anatase TiO₂(001), with 4.7 terminal OH per nm²", "note": "3d5/2 of Mo in MoF6, bonded to 6 F, and to O of the surface; its own record has a doubt; its sort is unchecked against measurements. Its energy was slow to settle, probably as electrons drifted into a level that the hole pulls down, so every functional's value may include some or all of that transfer.", "r²SCAN": 240.34, "HSE06": 241.6, "PBEsol": 239.66}, {"member": "hydroxylated wurtzite ZnO(0001), with 5.6 bridging OH per nm²", "note": "3d5/2 of Mo in MoF6, bonded to 6 F, and to O of the surface; its own record has a doubt; its sort is unchecked against measurements. Its energy was slow to settle, probably as electrons drifted into a level that the hole pulls down, so every functional's value may include some or all of that transfer.", "r²SCAN": 236.85, "HSE06": 237.95, "PBEsol": 236.33}, {"member": "hydroxylated β-Ga₂O₃(010), with 5.8 terminal OH and 5.8 bridging OH per nm²", "note": "3d5/2 of Mo in MoF6, bonded to 6 F, and to O of the surface; its own record has a doubt; its sort is unchecked against measurements. Its energy was slow to settle, probably as electrons drifted into a level that the hole pulls down, so every functional's value may include some or all of that transfer. Its values, but for PBEsol's, are from a second start, which stops sooner, with less transfer of electrons, and where a transfer is real the first may be the better.", "HSE06": 241.22, "PBEsol": 238.93}, {"member": "hydroxylated hexagonal La₂O₃(0001), with 10.0 OH per nm²", "note": "3d5/2 of Mo in MoF6, bonded to 6 F, and to O of the surface; its own record has a doubt; its sort is unchecked against measurements. Its energy was slow to settle, as La₂O₃'s is without a hole too. Its values, but for PBEsol's, are from a second start, which stops sooner, with less transfer of electrons, and where a transfer is real the first may be the better.", "r²SCAN": 237.5, "PBEsol": 236.86}, {"member": "hydroxylated monoclinic HfO₂(-111), with 2.3 terminal OH and 2.3 bridging OH per nm²", "note": "3d5/2 of Mo in MoF6, bonded to 6 F, and to 2 O of the surface; its own record has a doubt; its sort is unchecked against measurements. Its energy was slow to settle, probably as electrons drifted into a level that the hole pulls down, so every functional's value may include some or all of that transfer. Its values, but for PBEsol's, are from a second start, which stops sooner, with less transfer of electrons, and where a transfer is real the first may be the better.", "r²SCAN": 239.68, "HSE06": 240.79, "PBEsol": 239.0}]}, {"quantity": "shift from free MoF6's Mo bonded to 6 F, in eV", "methods_and_checks": ["Plane-wave PAW DFT in VASP 6.6.1, as the difference of total energies with and without a core hole, corrected on a surface for the hole's periodic images. Each functional takes the same structure, which r²SCAN+rVV10 in our DFT code relaxed, mostly from a learned potential's proposal. Each element's binding energies are tied to one measured line, so the functionals' agreement on their size shows little, and it's their changes between members that test them. The runs have a frozen core, and on our test molecules r²SCAN's 2p shifts of Al, Si, P and S were on average 6 to 7% larger than all-electron PySCF's, by up to 0.6 eV, and some metals' were off by as large a share or more. A small shift whose initial- and final-state parts nearly cancel can be off by a larger one. A member with unlike atoms of an element gives the sort that its note names. Unless the quantity names an element, that atom can be of another element from one member to the next, as the one that binds comes first. Outside metals each face has its own zero, its vacuum level, so a change of binding energy between faces includes that of their potentials, and spectra wouldn't show it as it stands. Members can differ in their site and coverage, and their own records have the known errors."], "members": [{"member": "hydroxylated anatase TiO₂(001), with 4.7 terminal OH per nm²", "note": "3d5/2 of Mo in MoF6, bonded to 6 F, and to O of the surface; counted from free MoF6's Mo bonded to 6 F; its own record has a doubt; its sort is unchecked against measurements. Its energy was slow to settle, probably as electrons drifted into a level that the hole pulls down, so every functional's value may include some or all of that transfer.", "r²SCAN": -3.33, "HSE06": -3.23, "PBEsol": -3.25}, {"member": "hydroxylated wurtzite ZnO(0001), with 5.6 bridging OH per nm²", "note": "3d5/2 of Mo in MoF6, bonded to 6 F, and to O of the surface; counted from free MoF6's Mo bonded to 6 F; its own record has a doubt; its sort is unchecked against measurements. Its energy was slow to settle, probably as electrons drifted into a level that the hole pulls down, so every functional's value may include some or all of that transfer.", "r²SCAN": -6.82, "HSE06": -6.87, "PBEsol": -6.58}, {"member": "hydroxylated β-Ga₂O₃(010), with 5.8 terminal OH and 5.8 bridging OH per nm²", "note": "3d5/2 of Mo in MoF6, bonded to 6 F, and to O of the surface; counted from free MoF6's Mo bonded to 6 F; its own record has a doubt; its sort is unchecked against measurements. Its energy was slow to settle, probably as electrons drifted into a level that the hole pulls down, so every functional's value may include some or all of that transfer. Its values, but for PBEsol's, are from a second start, which stops sooner, with less transfer of electrons, and where a transfer is real the first may be the better.", "HSE06": -3.61, "PBEsol": -3.99}, {"member": "hydroxylated hexagonal La₂O₃(0001), with 10.0 OH per nm²", "note": "3d5/2 of Mo in MoF6, bonded to 6 F, and to O of the surface; counted from free MoF6's Mo bonded to 6 F; its own record has a doubt; its sort is unchecked against measurements. Its energy was slow to settle, as La₂O₃'s is without a hole too. Its values, but for PBEsol's, are from a second start, which stops sooner, with less transfer of electrons, and where a transfer is real the first may be the better.", "r²SCAN": -6.17, "PBEsol": -6.05}, {"member": "hydroxylated monoclinic HfO₂(-111), with 2.3 terminal OH and 2.3 bridging OH per nm²", "note": "3d5/2 of Mo in MoF6, bonded to 6 F, and to 2 O of the surface; counted from free MoF6's Mo bonded to 6 F; its own record has a doubt; its sort is unchecked against measurements. Its energy was slow to settle, probably as electrons drifted into a level that the hole pulls down, so every functional's value may include some or all of that transfer. Its values, but for PBEsol's, are from a second start, which stops sooner, with less transfer of electrons, and where a transfer is real the first may be the better.", "r²SCAN": -3.99, "HSE06": -4.03, "PBEsol": -3.91}]}]}